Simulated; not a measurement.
{"formula": "Zr5NbFe4", "space_group": "P4/mmm", "property": "orbital make-up of the electronic states", "method": {"name": "r²SCAN, with Löwdin's projections of the states", "program": "our DFT code", "known_error": "In our tests on 61 crystals, our DFT code and VASP agreed within 0.05 eV on a centre and 1 point on a share nine times in ten, but another choice of orbitals often changes a share by 10 to 60% of itself, and typically moves a centre by 0.1 eV, or by 0.3 for an early metal's d and 0.7 for a metal's p."}, "notes": ["Our DFT code projects the states on free atoms' orbitals, made orthogonal by Löwdin's method, and our own script averages over energy, so counts and shares are approximate.", "A shell's centre is the mean energy of the middle 80% of its filled states, over all its element's atoms, and its marks are the means around their 10% and 90% points. Its count includes its share of the bonds, so a formally empty shell has one too.", "Energies are from the Fermi level, and states are counted down to −12 eV, or −17 for Zr 4d and Nb 4d. A shell may have gaps between its marks, so its centre is a mean and needn't be a level. Weight in a distant band can pull a mark far out, and the centre too.", "Densities of states are of both spins, and are converged to about 5%, except beside narrow peaks and in dips. Those at the Fermi level are averaged over about 0.1 eV, so beside a steep edge they take in its tail.", "The rest of the states lies in shells that aren't named, such as most elements' outer s, or in no orbital, as between the atoms. Most metals' empty p shells aren't projected on, so their neighbours' counts and shares take in part of that weight.", "The remaining notes are on the crystal's structure and ground state.", "r²SCAN puts the magnetic metals Cr, Fe and Co too low in energy beside many of their compounds, so one that has been made can seem unstable, most of all where that element is among its competing phases.", "r²SCAN can give a metal moments that are too large, or that the real one lacks, and can choose the wrong order."], "structure": {"cell": {"a": 3.212, "c": 16.572}, "sites": [["Zr", "1a", 0, 0, 0], ["Zr", "2g", 0, 0, 0.1898], ["Zr", "2g", 0, 0, 0.3797], ["Nb", "1d", 0.5, 0.5, 0.5], ["Fe", "2h", 0.5, 0.5, 0.0952], ["Fe", "2h", 0.5, 0.5, 0.2866]], "relaxed_in": "r²SCAN", "starting_structure": "a guess, made by putting other elements into a known structure and scaling its cell"}, "values": {"filled_shells": {"Zr 4d": {"electrons_per_atom": 3.2, "centre_eV": -1.98, "lower_mark_eV": -3.6, "upper_mark_eV": -0.5}, "Nb 4d": {"electrons_per_atom": 4.3, "centre_eV": -1.52, "lower_mark_eV": -3.0, "upper_mark_eV": -0.4}, "Fe 3d": {"electrons_per_atom": 6.9, "centre_eV": -1.59, "lower_mark_eV": -2.9, "upper_mark_eV": -0.5}}, "states_at_the_fermi_level_per_eV_per_atom": 0.64, "mean_states_per_eV_per_atom_in_ranges_from_the_fermi_level": {"−1.5 to 0 eV": 1.58, "−0.3 to 0 eV": 0.89, "0 to 0.3 eV": 0.56, "0 to 1.5 eV": 0.78}, "shares_at_the_fermi_level_percent": {"Zr 4d": 35, "Fe 3d": 33, "Nb 4d": 15, "the rest": 16}, "states_at_the_fermi_level_per_eV_per_atom_of_its_element": {"Zr 4d": 0.46, "Nb 4d": 0.99, "Fe 3d": 0.53}}, "ground_state": {"method": "r²SCAN", "program": "our DFT code", "energy_above_hull_meV_per_atom": 127, "magnetic_order": "antiferromagnetic"}, "notes_on_the_results": {"notes": ["Within 1.5 eV of the Fermi level the density of states, per eV and atom and averaged over about 0.1 eV, is highest (2.29) at −1.10 eV. Within 1.5 eV of the Fermi level it is lowest (0.54) at +0.15 eV."]}, "run_times": {"this_property": ["Our DFT code, r²SCAN single point with density of states (20 atoms, 363 k-points, 1,200-point k-mesh for the density of states, spin-polarised): 2.8 min on 16 vCPUs (AMD EPYC)."]}}